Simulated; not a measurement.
{"material": "YNi on GaN(000-1)", "family": "contacts to nitride semiconductors", "design": {"semiconductor": "GaN", "face": "(000-1)", "contact": "YNi"}, "name": "YNi on GaN(000-1)", "semiconductor": "GaN", "semiconductor_face": "(000-1)", "contact": "YNi", "contact_structure": "relaxed from COD 2106095", "contact_space_group": "Pnma", "spin": "none, so any magnetic order is left out", "terminating_element": null, "segregated_element": null, "method": "Periodic cells of alternating semiconductor and contact, each with two interfaces and its own orientation of the contact, which takes the strain. The learned potential PET-MAD chose each cell's endings and arrangement. Our DFT code then relaxed all but the semiconductor's middle in r²SCAN (PAW, 480 eV). A barrier joins r²SCAN's Fermi level to the bulk's HSE06 band edges through the electrostatic potential in that middle, with spin–orbit coupling in the valence edge. It is the named face's, and the interface energy is the mean of that face's and the opposite one's. The interface energy is against the bulk semiconductor and the strained contact, whose strain energy is the learned potential's, at the chemical potentials given, which are in the middle of any range that is left free, and against the pure element for any added atoms. That with no reservoir has each cell at the potentials that favour it least, of those that the two crystals allow. A relaxation has settled once its forces are under 0.12 eV/Å and the next step promises under 0.03 eV, or once they are under 0.35 eV/Å and two steps have gained under 0.03 eV.", "check_against_measurements": {"summary": "This method failed its comparison with measurements on such contacts. Against published electron barriers of 13 contacts on GaN and AlN, it was 1.16 eV off (root mean square), though studies of n-type and p-type layers differ by more than that among themselves. Within one study, the difference between two contacts was 1.00 eV off, which is worse than the 0.42 eV of predicting none. AlGaN₂, BN, most compounds and interface energies are unchecked. That comparison came before the search was made to favour stoichiometric faces, and a rerun of most of its cases was still worse than predicting none. The calculated gaps of GaN and AlN are 3.15 and 5.61 eV, against a measured 3.43 (Liu et al., MRS Proceedings) and 6.02 (Physical Review B 82, 075208, 2010). So these values are this method's, and aren't known to be a real contact's.", "properties": {}}, "notes": ["on this polar face the barrier is rough, as the potential's slope in the semiconductor's middle is followed in a straight line to the face", "every interface is clean and at 0 K; the search lets the outer 3 to 4 Å of each crystal mix, which for a reactive metal can take up most or all of the contact, as that may be only 11 Å thick", "the search is short and can miss the lowest arrangement, and the barriers have no image lowering or band bending", "the k-mesh is shifted to leave out the zone's centre, so states at a band's very edge aren't sampled; a negative barrier means that the Fermi level lies in the band, and its size is rough", "VASP supplied the band edges' small steps from the k-mesh to the true extrema, and the spin–orbit shift", "in choosing the cells, any more or less N than a stoichiometric face has was priced at whichever end of the semiconductor's range of chemical potentials favours it least", "the search could add or remove outer atoms, so the element that meets the contact needn't be the one that usually ends this face"], "caution": "Some of these results are doubtful; see the notes after them.", "electron_barrier_eV": 0.52, "hole_barrier_eV": 2.63, "hse06_band_gap_eV": 3.15, "interface_energy_J_per_m2": 0.04, "interface_energy_with_no_reservoir_J_per_m2": 0.64, "values_are": "means over the cells", "cells_without_a_result": 0, "barrier_standard_error_eV": 0.29, "barrier_standard_error_is": "from these cells' scatter", "chemical_potentials_against_the_elements_eV": {"Ga": -0.65, "N": -0.65, "Y": -0.39, "Ni": -0.39}, "cells": [{"contact_face": "(100)", "contact_strains_percent": [4.4, 0.6], "area_angstrom2": 70.4, "formula": "Ga64N70Ni24Y30", "electron_barrier_eV": 0.23, "hole_barrier_eV": 2.92, "interface_energy_J_per_m2": -0.05, "rough_electron_barrier_at_the_opposite_face_eV": 0.02, "depth_of_the_deepest_atom_whose_bonding_differs_from_the_bulks_angstrom": 5.2, "k_mesh": [6, 2, 1], "largest_force_eV_per_angstrom": 1.579, "relaxation_settled": false, "thickest_mixed_layer_angstrom": 1.5, "contact_atoms": 54, "contact_atoms_over_3.6_angstrom_from_the_semiconductors": 30, "structure_from_the_learned_potential": {"lattice_angstrom": [[4.783, 2.761, 0.0], [-6.377, 11.045, 0.0], [-2.548, -0.16, 38.225]], "species": ["Ni", "Ni", "Ni", "Ni", "Ni", "Ni", "Y", "Y", "Y", "N", "N", "Y", "N", "Y", "N", "Y", "N", "Ga", "N", "N", "Ga", "Ga", "Ga", "N", "N", "N", "Ga", "N", "N", "N", "Ga", "Ga", "Ga", "Ga", "Ga", "Ga", "Ga", "Ga", "Ga", "Ga", "Ga", "N", "N", "N", "N", "N", "N", "N", "N", "Ga", "Ga", "Ga", "Ga", "Ga", "Ga", "Ga", "Ga", "N", "N", "N", "N", "N", "N", "N", "N", "Ga", "Ga", "Ga", "Ga", "Ga", "Ga", "Ga", "Ga", "N", "N", "N", "N", "N", "N", "N", "N", "Ga", "Ga", "Ga", "Ga", "Ga", "Ga", "Ga", "Ga", "N", "N", "N", "N", "N", "N", "N", "N", "Ga", "Ga", "Ga", "Ga", "Ga", "Ga", "Ga", "Ga", "N", "N", "N", "N", "N", "N", "N", "N", "Ga", "Ga", "Ga", "Ga", "Ga", "Ga", "Ga", "Ga", "N", "N", "N", "N", "N", "N", "N", "N", "Ga", "Ga", "Ga", "Ga", "Ga", "Ga", "Ga", "Ga", "N", "N", "N", "N", "N", "N", "N", "N", "Y", "Y", "Y", "Y", "Y", "Y", "N", "Ni", "Ni", "Ni", "Ni", "Ni", "Ni", "Y", "Y", "Y", "Y", "Y", "Y", "Ni", "Ni", "Ni", "Ni", "Ni", "Ni", "Y", "Y", "Y", "Y", "Y", "Y", "Ni", "Ni", "Ni", "Ni", "Ni", "Ni", "Y", "Y", "Y", "Y", "Y", "Y"], "cartesian_positions_angstrom": [[-0.704, 4.766, -13.799], [-2.826, 8.018, -13.591], [1.509, 0.745, -13.673], [3.677, 4.394, -13.841], [-2.83, 5.622, -13.014], [-0.227, 11.919, -13.117], [1.043, 3.458, -12.138], [-2.888, 10.444, -11.749], [-0.731, 6.726, -11.446], [2.997, 4.558, -12.077], [1.234, 7.782, -11.371], [4.556, 2.945, -11.528], [-1.138, 11.782, -11.456], [0.569, 10.0, -11.045], [-2.09, 8.476, -10.762], [2.697, 6.222, -10.678], [-0.016, 4.402, -10.314], [-1.286, 12.004, -9.426], [-2.968, 11.073, -9.154], [4.979, 2.945, -9.288], [-2.765, 9.115, -8.976], [0.201, 3.827, -8.441], [-4.534, 12.047, -8.728], [0.283, 11.0, -9.04], [1.772, 2.724, -7.778], [3.356, 5.552, -7.708], [3.715, 3.455, -7.831], [-3.128, 5.671, -7.475], [-1.515, 8.455, -7.574], [0.102, 5.576, -7.467], [0.058, 9.755, -7.626], [-1.487, 6.573, -7.805], [1.707, 6.548, -7.746], [-4.813, 8.237, -5.605], [-3.193, 11.06, -5.194], [-3.19, 5.561, -5.424], [-1.612, 8.349, -5.527], [-1.53, 2.735, -5.547], [0.026, 5.497, -5.463], [-0.067, 0.022, -5.69], [1.625, 2.742, -5.657], [-1.591, 11.99, -4.905], [-4.814, 11.965, -4.953], [-0.014, 9.157, -4.806], [-3.223, 9.203, -4.902], [1.642, 6.442, -4.939], [-1.57, 6.476, -4.916], [3.142, 3.693, -4.873], [0.041, 3.653, -4.934], [-1.594, 11.965, -2.917], [-4.783, 11.965, -2.917], [0.0, 9.204, -2.917], [-3.188, 9.204, -2.917], [1.594, 6.443, -2.917], [-1.594, 6.443, -2.917], [3.188, 3.682, -2.917], [0.0, 3.682, -2.917], [-4.783, 8.284, -2.277], [-3.188, 11.045, -2.277], [-3.188, 5.522, -2.277], [-1.594, 8.284, -2.277], [-1.594, 2.761, -2.277], [0.0, 5.522, -2.277], [0.0, 0.0, -2.277], [1.594, 2.761, -2.277], [-4.783, 8.284, -0.32], [-3.188, 11.045, -0.32], [-3.188, 5.522, -0.32], [-1.594, 8.284, -0.32], [-1.594, 2.761, -0.32], [0.0, 5.522, -0.32], [0.0, 0.0, -0.32], [1.594, 2.761, -0.32], [-1.594, 11.965, 0.32], [-4.783, 11.965, 0.32], [0.0, 9.204, 0.32], [-3.188, 9.204, 0.32], [1.594, 6.443, 0.32], [-1.594, 6.443, 0.32], [3.188, 3.682, 0.32], [0.0, 3.682, 0.32], [-1.594, 11.965, 2.277], [-4.783, 11.965, 2.277], [0.0, 9.204, 2.277], [-3.188, 9.204, 2.277], [1.594, 6.443, 2.277], [-1.594, 6.443, 2.277], [3.188, 3.682, 2.277], [0.0, 3.682, 2.277], [-4.783, 8.284, 2.917], [-3.188, 11.045, 2.917], [-3.188, 5.522, 2.917], [-1.594, 8.284, 2.917], [-1.594, 2.761, 2.917], [0.0, 5.522, 2.917], [0.0, 0.0, 2.917], [1.594, 2.761, 2.917], [-4.777, 8.29, 4.869], [-3.181, 11.046, 4.867], [-3.191, 5.537, 4.859], [-1.592, 8.293, 4.867], [-1.597, 2.762, 4.853], [-0.01, 5.527, 4.852], [0.009, -0.006, 4.859], [1.592, 2.754, 4.852], [-1.588, 11.964, 5.538], [-4.778, 11.959, 5.524], [-0.001, 9.214, 5.538], [-3.185, 9.209, 5.541], [1.584, 6.452, 5.483], [-1.6, 6.454, 5.524], [3.191, 3.672, 5.484], [0.0, 3.683, 5.492], [3.179, 3.658, 7.403], [1.564, 6.452, 7.401], [-1.58, 11.967, 7.477], [-0.0, 3.685, 7.418], [-4.773, 11.96, 7.462], [-1.598, 6.461, 7.462], [0.004, 9.22, 7.477], [-3.172, 9.218, 7.484], [3.162, 5.511, 7.993], [4.776, 2.77, 8.115], [1.588, 2.759, 8.086], [-0.008, 5.523, 8.085], [-3.188, 5.517, 8.113], [-3.172, 11.053, 8.161], [-1.584, 8.3, 8.162], [-4.762, 8.299, 8.167], [3.1, 5.479, 9.87], [4.714, 2.84, 10.03], [1.53, 2.775, 10.016], [-3.162, 5.427, 10.027], [-0.027, 5.467, 10.015], [-1.524, 8.304, 10.096], [-4.74, 8.311, 10.092], [-3.137, 11.107, 10.093], [-0.091, 3.634, 10.641], [-4.77, 11.996, 10.785], [3.133, 3.707, 10.777], [1.583, 6.385, 10.777], [0.046, 9.224, 10.845], [-1.568, 6.443, 10.781], [-1.556, 12.005, 10.842], [-3.132, 9.244, 10.935], [-3.097, 6.964, 12.441], [-5.059, 10.384, 12.432], [-1.218, 2.959, 12.549], [0.336, 6.309, 12.916], [-1.738, 10.025, 12.975], [2.465, 2.632, 12.909], [1.776, 4.688, 13.62], [0.355, 1.292, 14.295], [-4.026, 8.704, 14.341], [-1.881, 5.148, 14.299], [-3.781, 11.257, 14.66], [-1.691, 7.642, 14.656], [0.351, 3.864, 14.597], [0.636, 8.915, 15.699], [-1.514, 12.632, 15.698], [2.739, 5.242, 15.663], [-0.666, 5.678, 16.682], [-2.734, 9.445, 16.661], [1.407, 2.084, 16.689], [1.652, 7.039, 17.704], [-0.404, 10.789, 17.638], [3.746, 3.416, 17.716], [-0.588, 8.171, 18.151], [-2.772, 11.938, 18.142], [1.534, 4.561, 18.188], [-3.034, 6.782, 19.134], [-5.201, 10.506, 19.129], [-0.915, 3.158, 19.267], [0.415, 6.328, 20.203], [-1.712, 10.037, 20.023], [2.489, 2.694, 20.185], [-1.921, 5.074, 21.201], [-4.03, 8.697, 21.065], [0.169, 1.255, 21.124], [-1.826, 7.58, 21.561], [-3.884, 11.134, 21.534], [0.457, 3.975, 21.928], [0.558, 9.048, 22.577], [-1.461, 12.501, 22.629], [2.901, 5.376, 22.676], [-0.857, 5.913, 23.724], [-2.837, 9.349, 23.602], [1.475, 1.756, 23.494]]}, "structure_relaxed_in_r2scan": {"lattice_angstrom": [[4.783, 2.761, 0.0], [-6.377, 11.045, 0.0], [-2.164, -0.481, 37.61]], "species": ["Ni", "Ni", "Ni", "Ni", "Ni", "Ni", "Y", "Y", "Y", "N", "N", "Y", "N", "Y", "N", "Y", "N", "Ga", "N", "N", "Ga", "Ga", "Ga", "N", "N", "N", "Ga", "N", "N", "N", "Ga", "Ga", "Ga", "Ga", "Ga", "Ga", "Ga", "Ga", "Ga", "Ga", "Ga", "N", "N", "N", "N", "N", "N", "N", "N", "Ga", "Ga", "Ga", "Ga", "Ga", "Ga", "Ga", "Ga", "N", "N", "N", "N", "N", "N", "N", "N", "Ga", "Ga", "Ga", "Ga", "Ga", "Ga", "Ga", "Ga", "N", "N", "N", "N", "N", "N", "N", "N", "Ga", "Ga", "Ga", "Ga", "Ga", "Ga", "Ga", "Ga", "N", "N", "N", "N", "N", "N", "N", "N", "Ga", "Ga", "Ga", "Ga", "Ga", "Ga", "Ga", "Ga", "N", "N", "N", "N", "N", "N", "N", "N", "Ga", "Ga", "Ga", "Ga", "Ga", "Ga", "Ga", "Ga", "N", "N", "N", "N", "N", "N", "N", "N", "Ga", "Ga", "Ga", "Ga", "Ga", "Ga", "Ga", "Ga", "N", "N", "N", "N", "N", "N", "N", "N", "Y", "Y", "Y", "Y", "Y", "Y", "N", "Ni", "Ni", "Ni", "Ni", "Ni", "Ni", "Y", "Y", "Y", "Y", "Y", "Y", "Ni", "Ni", "Ni", "Ni", "Ni", "Ni", "Y", "Y", "Y", "Y", "Y", "Y", "Ni", "Ni", "Ni", "Ni", "Ni", "Ni", "Y", "Y", "Y", "Y", "Y", "Y"], "cartesian_positions_angstrom": [[-0.98, 4.885, -13.352], [-3.174, 8.519, -13.164], [1.183, 0.962, -13.158], [3.259, 4.914, -13.04], [-2.671, 6.36, -12.7], [-0.59, 12.268, -12.409], [1.113, 3.493, -11.581], [-3.022, 10.818, -11.332], [-0.894, 7.181, -10.882], [3.06, 4.514, -11.199], [0.774, 8.142, -11.994], [4.707, 3.178, -10.554], [-1.299, 12.032, -10.48], [0.451, 10.417, -10.514], [-2.381, 9.048, -10.228], [2.609, 6.724, -10.8], [-0.133, 4.312, -10.09], [-1.52, 12.028, -8.457], [-3.073, 11.116, -7.633], [4.784, 2.896, -7.876], [-2.896, 9.282, -8.359], [-0.069, 3.875, -8.249], [-4.577, 12.158, -8.475], [0.142, 11.06, -8.132], [1.556, 2.854, -7.541], [3.101, 5.63, -7.546], [3.12, 3.843, -7.934], [-3.19, 5.542, -7.217], [-1.573, 8.311, -7.346], [-0.088, 5.582, -7.371], [0.027, 9.222, -7.532], [-1.754, 6.35, -8.305], [1.363, 6.598, -8.25], [-4.765, 8.297, -5.459], [-3.184, 11.066, -5.712], [-3.128, 5.463, -5.373], [-1.656, 8.226, -5.481], [-1.591, 2.817, -5.579], [-0.001, 5.529, -5.518], [0.044, 0.019, -5.6], [1.571, 2.771, -5.582], [-1.592, 11.967, -4.959], [-4.774, 11.963, -4.928], [-0.02, 9.215, -4.87], [-3.218, 9.249, -4.893], [1.611, 6.396, -4.804], [-1.576, 6.446, -4.788], [3.227, 3.669, -4.955], [0.008, 3.668, -4.856], [-1.594, 11.965, -2.917], [-4.783, 11.965, -2.917], [0.0, 9.204, -2.917], [-3.188, 9.204, -2.917], [1.594, 6.443, -2.917], [-1.594, 6.443, -2.917], [3.188, 3.682, -2.917], [0.0, 3.682, -2.917], [-4.783, 8.284, -2.277], [-3.188, 11.045, -2.277], [-3.188, 5.522, -2.277], [-1.594, 8.284, -2.277], [-1.594, 2.761, -2.277], [0.0, 5.522, -2.277], [0.0, 0.0, -2.277], [1.594, 2.761, -2.277], [-4.783, 8.284, -0.32], [-3.188, 11.045, -0.32], [-3.188, 5.522, -0.32], [-1.594, 8.284, -0.32], [-1.594, 2.761, -0.32], [0.0, 5.522, -0.32], [0.0, 0.0, -0.32], [1.594, 2.761, -0.32], [-1.594, 11.965, 0.32], [-4.783, 11.965, 0.32], [0.0, 9.204, 0.32], [-3.188, 9.204, 0.32], [1.594, 6.443, 0.32], [-1.594, 6.443, 0.32], [3.188, 3.682, 0.32], [0.0, 3.682, 0.32], [-1.594, 11.965, 2.277], [-4.783, 11.965, 2.277], [0.0, 9.204, 2.277], [-3.188, 9.204, 2.277], [1.594, 6.443, 2.277], [-1.594, 6.443, 2.277], [3.188, 3.682, 2.277], [0.0, 3.682, 2.277], [-4.783, 8.284, 2.917], [-3.188, 11.045, 2.917], [-3.188, 5.522, 2.917], [-1.594, 8.284, 2.917], [-1.594, 2.761, 2.917], [0.0, 5.522, 2.917], [0.0, 0.0, 2.917], [1.594, 2.761, 2.917], [-4.776, 8.287, 4.878], [-3.182, 11.044, 4.878], [-3.191, 5.533, 4.868], [-1.592, 8.29, 4.877], [-1.598, 2.758, 4.863], [-0.01, 5.524, 4.863], [0.008, -0.008, 4.869], [1.59, 2.751, 4.863], [-1.587, 11.962, 5.528], [-4.777, 11.957, 5.517], [0.001, 9.212, 5.527], [-3.183, 9.207, 5.53], [1.586, 6.449, 5.48], [-1.599, 6.451, 5.517], [3.19, 3.67, 5.48], [-0.001, 3.68, 5.488], [3.176, 3.653, 7.418], [1.564, 6.445, 7.417], [-1.575, 11.965, 7.489], [-0.006, 3.678, 7.436], [-4.77, 11.956, 7.477], [-1.597, 6.457, 7.476], [0.009, 9.22, 7.488], [-3.166, 9.216, 7.493], [3.158, 5.505, 7.987], [4.776, 2.77, 8.095], [1.584, 2.755, 8.069], [-0.01, 5.516, 8.068], [-3.185, 5.511, 8.094], [-3.168, 11.052, 8.135], [-1.577, 8.297, 8.136], [-4.755, 8.298, 8.142], [3.09, 5.466, 9.888], [4.718, 2.827, 10.039], [1.529, 2.76, 10.03], [-3.166, 5.43, 10.038], [-0.035, 5.465, 10.028], [-1.522, 8.31, 10.107], [-4.729, 8.312, 10.107], [-3.126, 11.093, 10.106], [-0.1, 3.623, 10.605], [-4.765, 11.977, 10.738], [3.122, 3.693, 10.739], [1.569, 6.377, 10.738], [0.063, 9.228, 10.802], [-1.577, 6.449, 10.736], [-1.539, 12.007, 10.798], [-3.118, 9.244, 10.888], [-3.085, 6.957, 12.455], [-5.07, 10.403, 12.451], [-1.186, 2.978, 12.572], [0.375, 6.321, 12.932], [-1.749, 10.024, 13.043], [2.487, 2.667, 12.932], [1.772, 4.695, 13.611], [0.35, 1.287, 14.281], [-4.06, 8.688, 14.341], [-1.883, 5.154, 14.282], [-3.811, 11.281, 14.67], [-1.68, 7.6, 14.667], [0.362, 3.871, 14.607], [0.65, 8.887, 15.714], [-1.529, 12.661, 15.711], [2.758, 5.256, 15.645], [-0.647, 5.671, 16.698], [-2.742, 9.442, 16.649], [1.412, 2.1, 16.691], [1.652, 7.028, 17.718], [-0.416, 10.797, 17.622], [3.742, 3.409, 17.718], [-0.567, 8.195, 18.189], [-2.74, 11.973, 18.14], [1.575, 4.567, 18.18], [-3.017, 6.801, 19.102], [-5.185, 10.556, 19.148], [-0.892, 3.133, 19.262], [0.438, 6.279, 20.2], [-1.724, 10.098, 19.998], [2.503, 2.709, 20.206], [-1.915, 5.047, 21.17], [-4.008, 8.751, 21.044], [0.214, 1.302, 21.216], [-1.825, 7.601, 21.511], [-3.949, 11.15, 21.598], [0.402, 3.964, 22.016], [0.569, 9.028, 22.346], [-1.485, 12.524, 22.632], [2.872, 5.329, 22.665], [-0.991, 6.05, 23.711], [-2.809, 9.28, 23.663], [1.496, 1.886, 23.581]]}}, {"contact_face": "(001)", "contact_strains_percent": [3.6, 1.6], "area_angstrom2": 61.6, "formula": "Ga64N68Ni21Y24", "electron_barrier_eV": 0.81, "hole_barrier_eV": 2.35, "interface_energy_J_per_m2": 0.13, "rough_electron_barrier_at_the_opposite_face_eV": 0.57, "k_mesh": [4, 4, 1], "largest_force_eV_per_angstrom": 0.115, "relaxation_settled": true, "thickest_mixed_layer_angstrom": 1.7, "contact_atoms": 45, "contact_atoms_over_3.6_angstrom_from_the_semiconductors": 25, "structure_from_the_learned_potential": {"lattice_angstrom": [[6.377, 5.523, 0.0], [-7.971, 2.761, 0.0], [-5.12, -0.795, 40.394]], "species": ["Y", "Ni", "Ni", "Y", "Ni", "Ni", "Y", "N", "Y", "N", "Y", "N", "Y", "Ni", "Ga", "N", "Ga", "Ga", "N", "N", "N", "Ga", "N", "N", "Ga", "Ga", "Ga", "Ga", "N", "N", "Ga", "Ga", "N", "Ga", "Ga", "N", "N", "N", "N", "Ga", "Ga", "Ga", "N", "N", "Ga", "Ga", "Ga", "Ga", "Ga", "Ga", "Ga", "N", "N", "N", "N", "N", "N", "N", "Ga", "Ga", "Ga", "Ga", "Ga", "Ga", "Ga", "N", "N", "N", "N", "N", "N", "N", "Ga", "Ga", "Ga", "Ga", "Ga", "Ga", "Ga", "N", "N", "N", "N", "N", "N", "N", "Ga", "Ga", "Ga", "Ga", "Ga", "Ga", "Ga", "N", "N", "N", "N", "N", "N", "N", "Ga", "Ga", "Ga", "Ga", "Ga", "Ga", "Ga", "N", "N", "N", "N", "N", "N", "N", "Ga", "Ga", "Ga", "Ga", "Ga", "Ga", "Ga", "N", "N", "N", "N", "N", "N", "N", "Ga", "Ga", "Ga", "Ga", "Ga", "Ga", "Ga", "N", "N", "N", "N", "N", "N", "N", "Y", "Y", "Y", "Y", "Ni", "Ni", "N", "Ni", "Y", "Ni", "Y", "Y", "Y", "Ni", "Ni", "Ni", "Ni", "Y", "Y", "Y", "Y", "Ni", "Ni", "Ni", "Ni", "Y", "Y", "Y", "Y", "Ni", "Ni", "Ni", "Ni", "Y", "Y"], "cartesian_positions_angstrom": [[-1.703, 5.62, -16.231], [1.429, 5.334, -16.302], [-1.738, 2.566, -16.18], [-4.662, 2.746, -16.357], [3.538, 6.408, -14.946], [0.017, 3.827, -15.221], [2.956, 3.402, -14.475], [-2.771, 5.889, -14.292], [5.576, 5.184, -13.493], [-4.757, 3.082, -14.201], [-2.729, 3.722, -13.55], [3.199, 5.296, -13.115], [1.135, 6.379, -13.658], [1.914, 1.097, -13.127], [0.219, 2.718, -13.228], [-6.784, 1.682, -12.206], [3.201, 5.325, -11.128], [1.694, 2.477, -11.118], [-0.007, 3.629, -11.32], [-3.211, 3.531, -11.205], [1.653, 6.3, -10.276], [-7.762, 2.471, -10.666], [3.138, 3.524, -10.241], [-1.493, 0.62, -10.546], [-1.533, 2.628, -10.643], [-3.235, 5.301, -10.524], [-4.937, 2.633, -10.934], [-0.065, 5.525, -10.912], [-1.638, 6.151, -9.966], [-6.335, 3.589, -9.992], [-1.558, 0.756, -8.417], [3.137, 3.588, -8.19], [-1.561, 2.697, -8.757], [-1.598, 6.317, -8.03], [-6.313, 3.618, -8.077], [0.034, 5.434, -7.489], [-3.228, 5.407, -7.494], [-4.713, 2.647, -7.492], [3.244, 5.456, -7.608], [-2.959, 3.472, -7.647], [1.626, 6.339, -8.235], [-0.168, 3.517, -7.709], [-0.004, -0.06, -7.548], [1.562, 2.701, -7.462], [-4.798, 2.725, -5.488], [-3.208, 5.522, -5.487], [-1.604, 2.804, -5.545], [0.024, 5.524, -5.489], [-0.032, 0.009, -5.546], [1.616, 2.748, -5.471], [3.219, 5.53, -5.577], [-6.392, 3.658, -4.901], [3.193, 3.704, -4.896], [-3.234, 3.692, -4.844], [-1.594, 6.442, -4.911], [-1.6, 0.939, -4.899], [0.026, 3.688, -4.855], [1.622, 6.42, -4.894], [-6.377, 3.682, -2.917], [3.188, 3.682, -2.917], [-3.188, 3.682, -2.917], [-1.594, 6.443, -2.917], [-1.594, 0.92, -2.917], [0.0, 3.682, -2.917], [1.594, 6.443, -2.917], [-4.783, 2.761, -2.277], [-3.188, 5.522, -2.277], [-1.594, 2.761, -2.277], [0.0, 5.522, -2.277], [0.0, 0.0, -2.277], [1.594, 2.761, -2.277], [3.188, 5.522, -2.277], [-4.783, 2.761, -0.32], [-3.188, 5.522, -0.32], [-1.594, 2.761, -0.32], [0.0, 5.522, -0.32], [0.0, 0.0, -0.32], [1.594, 2.761, -0.32], [3.188, 5.522, -0.32], [-6.377, 3.682, 0.32], [3.188, 3.682, 0.32], [-3.188, 3.682, 0.32], [-1.594, 6.443, 0.32], [-1.594, 0.92, 0.32], [0.0, 3.682, 0.32], [1.594, 6.443, 0.32], [-6.377, 3.682, 2.277], [3.188, 3.682, 2.277], [-3.188, 3.682, 2.277], [-1.594, 6.443, 2.277], [-1.594, 0.92, 2.277], [0.0, 3.682, 2.277], [1.594, 6.443, 2.277], [-4.783, 2.761, 2.917], [-3.188, 5.522, 2.917], [-1.594, 2.761, 2.917], [0.0, 5.522, 2.917], [0.0, 0.0, 2.917], [1.594, 2.761, 2.917], [3.188, 5.522, 2.917], [-4.784, 2.769, 4.865], [-3.184, 5.526, 4.861], [-1.589, 2.76, 4.862], [-0.003, 5.527, 4.867], [0.001, 0.001, 4.859], [1.591, 2.764, 4.861], [3.191, 5.525, 4.862], [-6.386, 3.687, 5.518], [3.188, 3.68, 5.504], [-3.181, 3.684, 5.506], [-1.597, 6.451, 5.525], [-1.589, 0.918, 5.515], [-0.001, 3.684, 5.516], [1.596, 6.448, 5.502], [-3.17, 3.684, 7.44], [1.599, 6.454, 7.437], [3.187, 3.674, 7.438], [-1.579, 0.902, 7.455], [-6.404, 3.7, 7.46], [0.002, 3.684, 7.458], [-1.603, 6.462, 7.472], [-4.787, 2.791, 8.053], [3.19, 5.516, 8.077], [-0.003, 5.535, 8.076], [-1.588, 2.738, 8.105], [-3.194, 5.517, 8.109], [1.598, 2.778, 8.12], [-1.594, 8.286, 8.185], [-4.832, 2.857, 9.953], [0.052, 5.587, 9.99], [3.167, 5.497, 9.997], [-1.557, 2.654, 10.029], [-3.248, 5.499, 10.037], [1.614, 2.836, 10.066], [-7.955, 2.765, 10.169], [1.605, 6.516, 10.603], [-0.004, 3.7, 10.72], [-3.132, 3.636, 10.768], [-1.625, 6.395, 10.802], [3.21, 3.711, 10.806], [-6.361, 3.75, 10.775], [-1.654, 0.858, 10.87], [-1.393, 4.624, 12.237], [-3.769, 1.89, 12.39], [4.557, 4.596, 12.687], [1.537, 1.694, 12.974], [-0.453, 7.17, 13.737], [-3.654, 4.409, 13.871], [3.398, 6.006, 14.013], [-1.828, 5.582, 14.812], [1.294, 5.322, 14.832], [-5.101, 2.814, 14.834], [-1.98, 2.434, 15.018], [-4.438, 5.362, 16.127], [-1.271, 8.11, 16.071], [0.631, 2.768, 16.055], [3.806, 5.456, 15.934], [-1.336, 1.725, 17.514], [1.886, 4.526, 17.447], [-4.285, 1.915, 17.552], [-1.045, 4.693, 17.504], [1.277, 1.958, 18.74], [4.474, 4.724, 18.764], [-3.718, 4.526, 18.85], [-0.542, 7.285, 18.844], [-5.007, 2.765, 20.119], [-1.811, 5.561, 20.114], [-2.052, 2.615, 20.186], [1.127, 5.337, 20.168], [-4.426, 5.281, 21.448], [-1.187, 8.119, 21.458], [0.551, 2.778, 21.458], [3.763, 5.547, 21.435], [-1.357, 1.763, 22.659], [1.91, 4.454, 22.607], [-4.269, 1.85, 22.885], [-1.04, 4.732, 22.935]]}, "structure_relaxed_in_r2scan": {"lattice_angstrom": [[6.377, 5.523, 0.0], [-7.971, 2.761, 0.0], [-4.925, -0.845, 40.224]], "species": ["Y", "Ni", "Ni", "Y", "Ni", "Ni", "Y", "N", "Y", "N", "Y", "N", "Y", "Ni", "Ga", "N", "Ga", "Ga", "N", "N", "N", "Ga", "N", "N", "Ga", "Ga", "Ga", "Ga", "N", "N", "Ga", "Ga", "N", "Ga", "Ga", "N", "N", "N", "N", "Ga", "Ga", "Ga", "N", "N", "Ga", "Ga", "Ga", "Ga", "Ga", "Ga", "Ga", "N", "N", "N", "N", "N", "N", "N", "Ga", "Ga", "Ga", "Ga", "Ga", "Ga", "Ga", "N", "N", "N", "N", "N", "N", "N", "Ga", "Ga", "Ga", "Ga", "Ga", "Ga", "Ga", "N", "N", "N", "N", "N", "N", "N", "Ga", "Ga", "Ga", "Ga", "Ga", "Ga", "Ga", "N", "N", "N", "N", "N", "N", "N", "Ga", "Ga", "Ga", "Ga", "Ga", "Ga", "Ga", "N", "N", "N", "N", "N", "N", "N", "Ga", "Ga", "Ga", "Ga", "Ga", "Ga", "Ga", "N", "N", "N", "N", "N", "N", "N", "Ga", "Ga", "Ga", "Ga", "Ga", "Ga", "Ga", "N", "N", "N", "N", "N", "N", "N", "Y", "Y", "Y", "Y", "Ni", "Ni", "N", "Ni", "Y", "Ni", "Y", "Y", "Y", "Ni", "Ni", "Ni", "Ni", "Y", "Y", "Y", "Y", "Ni", "Ni", "Ni", "Ni", "Y", "Y", "Y", "Y", "Ni", "Ni", "Ni", "Ni", "Y", "Y"], "cartesian_positions_angstrom": [[-1.865, 5.683, -16.088], [1.168, 5.433, -16.008], [-1.993, 2.607, -16.022], [-4.929, 2.903, -16.072], [3.104, 6.52, -14.798], [-0.211, 3.773, -15.021], [2.842, 3.607, -14.133], [-2.901, 6.077, -14.19], [5.449, 5.572, -13.746], [-4.748, 3.18, -13.932], [-2.757, 3.938, -13.397], [3.171, 5.576, -12.953], [0.845, 6.593, -13.244], [2.059, 1.198, -12.703], [0.114, 3.099, -12.829], [-7.189, 2.409, -12.456], [3.212, 5.519, -10.979], [1.626, 2.664, -10.754], [0.064, 3.561, -9.919], [-3.133, 3.599, -10.151], [1.583, 6.42, -10.244], [-7.846, 2.638, -10.688], [3.178, 3.698, -10.107], [-1.552, 0.8, -10.151], [-1.434, 2.642, -10.805], [-3.204, 5.495, -10.414], [-4.852, 2.819, -10.682], [-0.045, 5.289, -10.768], [-1.564, 6.326, -10.008], [-6.375, 3.65, -9.893], [-1.578, 0.859, -8.179], [3.169, 3.674, -8.116], [-1.584, 2.691, -7.463], [-1.559, 6.395, -8.059], [-6.364, 3.658, -8.006], [0.038, 5.488, -7.458], [-3.192, 5.471, -7.499], [-4.752, 2.698, -7.478], [3.189, 5.505, -7.505], [-3.156, 3.606, -8.105], [1.601, 6.401, -8.205], [0.028, 3.62, -8.038], [-0.005, -0.044, -7.444], [1.632, 2.735, -7.4], [-4.766, 2.724, -5.515], [-3.187, 5.495, -5.521], [-1.59, 2.728, -5.509], [0.02, 5.506, -5.506], [-0.005, -0.024, -5.498], [1.614, 2.745, -5.473], [3.193, 5.51, -5.536], [-6.366, 3.652, -4.873], [3.208, 3.675, -4.871], [-3.182, 3.661, -4.877], [-1.589, 6.414, -4.878], [-1.595, 0.897, -4.868], [0.002, 3.662, -4.87], [1.608, 6.42, -4.867], [-6.377, 3.682, -2.917], [3.188, 3.682, -2.917], [-3.188, 3.682, -2.917], [-1.594, 6.443, -2.917], [-1.594, 0.92, -2.917], [0.0, 3.682, -2.917], [1.594, 6.443, -2.917], [-4.783, 2.761, -2.277], [-3.188, 5.522, -2.277], [-1.594, 2.761, -2.277], [0.0, 5.522, -2.277], [0.0, 0.0, -2.277], [1.594, 2.761, -2.277], [3.188, 5.522, -2.277], [-4.783, 2.761, -0.32], [-3.188, 5.522, -0.32], [-1.594, 2.761, -0.32], [0.0, 5.522, -0.32], [0.0, 0.0, -0.32], [1.594, 2.761, -0.32], [3.188, 5.522, -0.32], [-6.377, 3.682, 0.32], [3.188, 3.682, 0.32], [-3.188, 3.682, 0.32], [-1.594, 6.443, 0.32], [-1.594, 0.92, 0.32], [0.0, 3.682, 0.32], [1.594, 6.443, 0.32], [-6.377, 3.682, 2.277], [3.188, 3.682, 2.277], [-3.188, 3.682, 2.277], [-1.594, 6.443, 2.277], [-1.594, 0.92, 2.277], [0.0, 3.682, 2.277], [1.594, 6.443, 2.277], [-4.783, 2.761, 2.917], [-3.188, 5.522, 2.917], [-1.594, 2.761, 2.917], [0.0, 5.522, 2.917], [0.0, 0.0, 2.917], [1.594, 2.761, 2.917], [3.188, 5.522, 2.917], [-4.786, 2.77, 4.874], [-3.185, 5.526, 4.87], [-1.59, 2.76, 4.87], [-0.004, 5.527, 4.876], [0.0, 0.001, 4.868], [1.59, 2.765, 4.869], [3.19, 5.524, 4.871], [-6.386, 3.688, 5.511], [3.187, 3.68, 5.498], [-3.181, 3.684, 5.498], [-1.598, 6.451, 5.518], [-1.59, 0.919, 5.507], [-0.001, 3.685, 5.511], [1.594, 6.449, 5.496], [-3.17, 3.684, 7.448], [1.598, 6.455, 7.446], [3.184, 3.676, 7.449], [-1.579, 0.905, 7.463], [-6.405, 3.705, 7.47], [0.001, 3.684, 7.47], [-1.605, 6.463, 7.481], [-4.787, 2.792, 8.04], [3.19, 5.521, 8.06], [-0.003, 5.536, 8.068], [-1.588, 2.742, 8.095], [-3.196, 5.516, 8.094], [1.596, 2.781, 8.117], [-1.592, 8.288, 8.167], [-4.828, 2.853, 9.955], [0.045, 5.583, 10.0], [3.173, 5.503, 10.007], [-1.562, 2.663, 10.047], [-3.25, 5.499, 10.047], [1.608, 2.838, 10.095], [-7.961, 2.762, 10.18], [1.603, 6.515, 10.59], [-0.013, 3.712, 10.717], [-3.138, 3.633, 10.748], [-1.633, 6.394, 10.764], [3.212, 3.718, 10.781], [-6.363, 3.744, 10.76], [-1.651, 0.862, 10.841], [-1.397, 4.656, 12.269], [-3.831, 1.908, 12.421], [4.555, 4.622, 12.731], [1.556, 1.646, 13.0], [-0.491, 7.211, 13.757], [-3.651, 4.429, 13.878], [3.365, 6.024, 13.991], [-1.802, 5.574, 14.871], [1.321, 5.326, 14.863], [-5.082, 2.807, 14.909], [-1.995, 2.363, 15.052], [-4.433, 5.319, 16.148], [-1.236, 8.086, 16.101], [0.662, 2.725, 16.089], [3.838, 5.384, 15.945], [-1.299, 1.708, 17.537], [1.902, 4.493, 17.45], [-4.278, 1.884, 17.61], [-1.035, 4.661, 17.533], [1.274, 1.947, 18.785], [4.456, 4.713, 18.763], [-3.733, 4.506, 18.934], [-0.541, 7.267, 18.914], [-5.022, 2.776, 20.152], [-1.828, 5.536, 20.125], [-2.063, 2.592, 20.214], [1.126, 5.332, 20.23], [-4.41, 5.313, 21.531], [-1.223, 8.067, 21.501], [0.532, 2.784, 21.476], [3.733, 5.534, 21.49], [-1.349, 1.751, 22.643], [1.874, 4.472, 22.703], [-4.285, 1.87, 22.962], [-1.099, 4.702, 22.966]]}}], "notes_on_the_results": {"notes": ["in cell 1 the two interfaces together hold much more N than the semiconductor's formula gives, as the search could add and remove atoms; a real contact with less N to draw on could have another barrier", "the relaxation of cell 1 stopped before it had settled, so those values aren't a fully relaxed interface's", "at electron barriers under 0.29 eV the Fermi level is inside r²SCAN's own conduction band, whose electrons may hold the barrier up", "in 1 of its 2 cells the two crystals have mixed, so the interface isn't abrupt: the barrier there is that of the mixed layer found, and not of the contact's own crystal and face, and the interface energy includes the heat of that reaction, as far as this thin cell and short search let it go", "the search could add or remove atoms at the chemical potentials given, as if from a reservoir, and the interface energy includes what that gained; had the two crystals been their only source, with pure elements left over, the same cells would give 0.64 J/m², or less if those elements reacted in turn"]}, "run_times": ["structure search with the learned potential PET-MAD, 2 runs (177 to 188 atoms): 709 to 875 s each on 16 vCPUs (AMD EPYC, Intel Xeon).", "r²SCAN relaxation in our DFT code, 2 runs (177 to 188 atoms): 464 to 941 s each on 16 vCPUs (AMD EPYC).", "r²SCAN single point in our DFT code (188 atoms): 2,074 s on 16 vCPUs (AMD EPYC).", "r²SCAN single point in our DFT code (177 atoms): 563 s on 16 vCPUs (Intel Xeon)."]}